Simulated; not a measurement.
{"formula": "Y4Ti3SnO14", "space_group": "R-3m", "property": "electric field gradients and quadrupole couplings", "method": {"name": "r²SCAN", "program": "dft", "known_error": "In our tests on 74 crystals, 83 quadrupole couplings of various elements lay typically 10% from the measured ones, and within 25% four times in five, though small ones can be far off."}, "notes": ["The gradients are for atoms at rest. Vzz is the tensor's principal value of largest size. A coupling is the size of eQVzz/h, for the isotope's tabulated quadrupole moment Q (Stone, IAEA, INDC(NDS)-0833, 2021). A site's number counts its element's sites in the structure's order.", "Spin–orbit coupling is left out, which can move the gradients at and beside Sn. In our tests it moved some heavy elements' by next to nothing, and Bi's in Bi₂Se₃ by over half.", "The remaining notes are on the crystal's structure and ground state.", "In a wide-gap oxide of Ti, V, Nb, Ta, Mo or W, the gap in r²SCAN is typically 0 to 15% below the measured edge of absorption, by our tests."], "values": {"sites": {"Y1": {"Vzz_1e21_V_per_m2": -14.5, "asymmetry": 0.0}, "Y2": {"Vzz_1e21_V_per_m2": -11.6, "asymmetry": 0.55}, "Ti": {"Vzz_1e21_V_per_m2": 4.42, "asymmetry": 0.1, "Vzz_axis": "at 61° to its shortest bond (to O)", "isotope": "49Ti", "quadrupole_coupling_size_MHz": 26.4, "highest_NQR_line_MHz": 5.65}, "Sn": {"Vzz_1e21_V_per_m2": 9.43, "asymmetry": 0.0}, "O1": {"Vzz_1e21_V_per_m2": -0.192, "asymmetry": 0.0, "isotope": "17O", "quadrupole_coupling_size_MHz": 0.119, "highest_NQR_line_MHz": 0.036}, "O2": {"Vzz_1e21_V_per_m2": 1.28, "asymmetry": 0.72, "isotope": "17O", "quadrupole_coupling_size_MHz": 0.792, "highest_NQR_line_MHz": 0.219}, "O3": {"Vzz_1e21_V_per_m2": 4.08, "asymmetry": 0.52, "isotope": "17O", "quadrupole_coupling_size_MHz": 2.53, "highest_NQR_line_MHz": 0.723}}}, "structure": {"cell": {"a": 7.197, "c": 17.6}, "sites": [["Y", "3a", 0, 0, 0], ["Y", "9d", 0.5, 0, 0.5], ["Ti", "9e", 0.5, 0, 0], ["Sn", "3b", 0, 0, 0.5], ["O", "6c", 0, 0, 0.1241], ["O", "18h", 0.1353, 0.8647, 0.69], ["O", "18h", 0.1437, 0.8563, 0.4439]], "relaxed_in": "r²SCAN", "starting_structure": "a calculated one from the Materials Project"}, "ground_state": {"method": "r²SCAN", "program": "dft", "energy_above_hull_meV_per_atom": 10, "magnetic_order": "none"}, "notes_on_the_results": {"notes": ["Among the atoms of Ti, Vzz lies along 3 different directions."]}, "run_times": {"this_property": ["r²SCAN single point with electric field gradients (22 atoms, 196 k-points): 16 s on 4 vCPUs (AMD EPYC)."]}}